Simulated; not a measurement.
{"formula": "Fe2Pd8Pt", "space_group": "C2/m", "property": "relaxed structure and formation energy", "method": {"name": "r²SCAN", "program": "dft", "known_error": "On magnetic metals in our tests, it missed measured formation enthalpies by 0.08 eV per atom and volumes by 2% on average. Its competing phases and elements may have used any of our builds. Put on one zero, their energies agreed within 0.13 meV per atom in nine of ten, but about one magnetic run in fifty ended in another state."}, "notes": ["A learned potential took the relaxation's first steps, and DFT finished it. No distortion of lower symmetry was looked for, except any that an order of spins or orbitals brings, so the crystal may be unstable against one.", "The values with spin–orbit coupling rest on a further run, with no atom moved and the spins started along c. All the others leave it out.", "The hull is built from a list of measured and predicted phases of these elements, in the same method. Most of those were relaxed by a learned potential and then loosely by DFT, which in a few left the potential's cell as it was.", "In our tests the cohesive energies of 22 transition metals missed by 0.4 eV per atom on average, and a compound carries its elements' errors in proportion.", "The states at the Fermi level are averaged over about 0.1 eV.", "A label such as Pd1 counts that element's sites, in the structure's order.", "The formation energy is relative to ferromagnetic bcc Fe, fcc Pd (ferromagnetic in r²SCAN, unlike the real metal; the moments lower that metal by about 10 meV per Pd atom) and fcc Pt.", "Our list of phases has no other structure of this formula, so none was compared.", "r²SCAN puts the magnetic metals Cr, Fe and Co too low in energy beside many of their compounds, so one that has been made can seem unstable, most of all where that element is among its competing phases. In our tests, the formation energies of CoSb, Co₂P, Zr₂Co, HfCo₂, FeGe, FeSi and Cr₃Si lay about 0.1 to 0.2 eV per atom above measured ones, but those of Pt's alloys with Cr or Fe (CrPt₃, FePt, FePt₃ and Fe₃Pt) lay about as far below.", "r²SCAN can give a metal moments that are too large, or that the real one lacks, and can choose the wrong order."], "values": {"formation_energy_eV_per_atom": -0.134, "energy_above_hull_meV_per_atom": 24, "cohesive_energy_eV_per_atom": 4.48, "band_gap_eV": 0.0, "states_at_fermi_level_per_eV_per_atom": 0.61, "unenhanced_sommerfeld_coefficient_mJ_per_K2_per_mol_of_atoms": 1.45, "density_g_per_cm3": 11.98, "volume_Å3_per_atom": 14.6, "magnetic_order": "ferromagnetic", "kind_of_order_is_decided_in_this_method": true, "net_moment_μB_per_formula_unit": 9.75, "formation_energy_with_spin_orbit_eV_per_atom": -0.131, "band_gap_with_spin_orbit_eV": 0.0, "states_at_fermi_level_with_spin_orbit_per_eV_per_atom": 0.62, "dimensions_of_bonding": 3, "is_polar": false, "nearest_neighbours_Å": {"Fe–Pd": 2.62, "Pd–Pt": 2.71}, "neighbours": {"Fe": "10 Pd at 2.62 to 2.74 Å and 2 Fe at 2.95 Å [cuboctahedron]", "Pd1": "3 Fe (2 at 2.63 and 1 at 2.74 Å), 8 Pd (3 at 2.71, 4 at 2.81 and 1 at 2.95 Å) and 1 Pt at 2.78 Å [cuboctahedron]", "Pd2": "3 Fe (1 at 2.62 and 2 at 2.73 Å), 8 Pd (4 at 2.71, 2 at 2.72 and 2 at 2.80 Å) and 1 Pt at 2.71 Å [cuboctahedron]", "Pd3": "3 Fe (2 at 2.63 and 1 at 2.64 Å), 7 Pd at 2.71 to 2.87 Å and 2 Pt at 2.84 Å [cuboctahedron]", "Pd4": "1 Fe at 2.63 Å, 9 Pd at 2.72 to 2.87 Å and 2 Pt at 2.78 Å [cuboctahedron]", "Pt": "12 Pd (2 at 2.71, 6 at 2.78 and 4 at 2.84 Å) [cuboctahedron]"}, "shortest_distances_of_other_pairs_Å": {"Fe–Pt": 3.8, "Pt–Pt": 3.92}, "lowest_mixture_of_other_formulas": [{"formula": "FePd5", "space_group": "Cmmm", "share_of_atoms": 0.818, "formation_energy_eV_per_atom": -0.135, "structure_is_from": "Alexandria"}, {"formula": "FePdPt2", "space_group": "P4/mmm", "share_of_atoms": 0.182, "formation_energy_eV_per_atom": -0.261, "structure_is_by_analogy": true}], "energy_above_that_mixture_meV_per_atom": 24}, "structure": {"cell": {"a": 13.836, "b": 3.919, "c": 6.204, "beta": 107.31}, "sites": [["Fe", "4i", 0.277, 0, 0.3492], ["Pd", "4i", 0.1, 0, 0.4607], ["Pd", "4i", 0.1813, 0, 0.9156], ["Pd", "4i", 0.3534, 0, 0.793], ["Pd", "4i", 0.4538, 0, 0.2705], ["Pt", "2a", 0, 0, 0]], "relaxed_in": "r²SCAN", "before_relaxation": {"source": "a calculated one from the Alexandria database", "space_group": "C2/m", "cell": {"a": 14.001, "b": 3.937, "c": 6.223, "beta": 106.51}, "sites": [["Fe", "4i", 0.2762, 0, 0.3514], ["Pd", "4i", 0.0994, 0, 0.4604], ["Pd", "4i", 0.1818, 0, 0.9135], ["Pd", "4i", 0.3545, 0, 0.796], ["Pd", "4i", 0.4538, 0, 0.2704], ["Pt", "2a", 0, 0, 0]]}}, "run_times": {"relaxation_and_ground_state": ["The learned potential PET-OMat, first guess at the structure, which DFT may not use (11 atoms): 8 s on 4 vCPUs (AMD EPYC).", "r²SCAN single point, 2 runs (11 atoms): 21 s (72 k-points, spin-polarised) and 22 s (225 k-points, light settings) on 4 vCPUs (AMD EPYC).", "r²SCAN single point, 22 runs (spin-polarised): from 10 s (11 atoms, 240 k-points, light settings) to 2.8 min (44 atoms, 160 k-points) on 16 vCPUs (AMD EPYC), summing to 12 min.", "r²SCAN relaxation, 5 runs (spin-polarised): from 21 s (11 atoms, 240 k-points, 5 steps) to 3.2 min (44 atoms, 160 k-points, 4 steps) on 16 vCPUs (AMD EPYC), summing to 5.6 min.", "r²SCAN single point with band energies (11 atoms, 640 k-points, bands at 404 k-points, spin-polarised): 44 s on 16 vCPUs (AMD EPYC).", "r²SCAN single point with density of states (11 atoms, 135 k-points, 1,080-point k-mesh for the density of states, spin-polarised): 21 s on 16 vCPUs (AMD EPYC).", "r²SCAN+SOC single point with density of states (11 atoms, 135 k-points, 1,080-point k-mesh for the density of states): 94 s on 16 vCPUs (AMD EPYC).", "Together these used 5.4 vCPU-hours."]}}